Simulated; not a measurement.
{"formula": "K4BeO3", "space_group": "P-1", "property": "relaxed structure and formation energy", "method": {"name": "r²SCAN", "program": "dft", "known_error": "On oxides and halides in our tests, it missed measured formation enthalpies by 0.07 eV per atom and volumes by 1% on average. Its competing phases and elements may have used any of our builds. Put on one zero, their energies agreed within 0.13 meV per atom in nine of ten, but about one magnetic run in fifty ended in another state."}, "notes": ["A learned potential took the relaxation's first steps, and DFT finished it. No distortion of lower symmetry was looked for, except any that an order of spins or orbitals brings, so the crystal may be unstable against one.", "The hull is built from a list of measured and predicted phases of these elements, in the same method. Most of those were relaxed by a learned potential and then loosely by DFT, which in a few left the potential's cell as it was.", "A label such as K1 counts that element's sites, in the structure's order.", "The formation energy is relative to bcc K, hcp Be and O₂ molecules.", "Our list of phases has no other structure of this formula, so none was compared.", "The gap in r²SCAN is typically 20 to 30% too narrow, by our tests."], "values": {"formation_energy_eV_per_atom": -1.717, "energy_above_hull_meV_per_atom": 0, "cohesive_energy_eV_per_atom": 3.68, "band_gap_eV": 2.57, "gap_is_direct": false, "least_direct_gap_eV": 2.6, "density_g_per_cm3": 2.51, "volume_Å3_per_atom": 17.66, "magnetic_order": "none", "dimensions_of_bonding": 3, "is_polar": false, "nearest_neighbours_Å": {"Be–O": 1.57, "K–O": 2.62}, "neighbours": {"K1": "5 O at 2.66 to 2.99 Å and 1 K at 2.96 Å", "K2": "4 O (2 at 2.62, 1 at 2.65 and 1 at 2.68 Å) [KO₄, with angles of 63 to 148°]", "K3": "4 O (1 at 2.63, 2 at 2.65 and 1 at 3.12 Å) and 2 Be at 2.92 and 3.00 Å [KO₄, with angles of 62 to 142°; 1 more O at 3.31 Å]", "K4": "6 O at 2.70 to 3.21 Å, 2 K at 3.12 and 3.14 Å and 2 Be at 3.13 and 3.16 Å", "Be": "3 O (2 at 1.57 and 1 at 1.58 Å) [BeO₃ trigonal plane]", "O1 and O2": "1 Be at 1.57 Å and 6 K at 2.62 to 2.99 Å", "O3": "1 Be at 1.58 Å and 7 K (4 at 2.62 to 2.68 and 3 at 3.12 to 3.21 Å)"}, "lowest_mixture_of_other_formulas": [{"formula": "K6Be2O5", "space_group": "C2/m", "share_of_atoms": 0.812, "formation_energy_eV_per_atom": -1.824, "structure_is_by_analogy": true}, {"formula": "K2O", "space_group": "Fm-3m", "share_of_atoms": 0.188, "formation_energy_eV_per_atom": -1.167, "structure_is_from": "the Materials Project"}], "energy_above_that_mixture_meV_per_atom": -16}, "structure": {"cell": {"a": 6.316, "b": 6.348, "c": 8.274, "alpha": 70.65, "beta": 78.26, "gamma": 64.83}, "sites": [["K", "2i", 0.1394, 0.2957, 0.1364], ["K", "2i", 0.2614, 0.9664, 0.6071], ["K", "2i", 0.2808, 0.5565, 0.4011], ["K", "2i", 0.2996, 0.8015, 0.0033], ["Be", "2i", 0.3113, 0.3034, 0.7663], ["O", "2i", 0.0699, 0.2751, 0.7963], ["O", "2i", 0.3266, 0.5256, 0.8009], ["O", "2i", 0.4617, 0.8868, 0.303]], "relaxed_in": "r²SCAN", "before_relaxation": {"source": "a guess, made by putting other elements into another crystal's structure, and relaxing or resizing it with learned potentials", "space_group": "P-1", "cell": {"a": 6.329, "b": 6.346, "c": 8.342, "alpha": 70.24, "beta": 78.62, "gamma": 64.19}, "sites": [["K", "2i", 0.1442, 0.2912, 0.1373], ["K", "2i", 0.2536, 0.9712, 0.6061], ["K", "2i", 0.2894, 0.5484, 0.3956], ["K", "2i", 0.2967, 0.7993, 0.0016], ["Be", "2i", 0.3077, 0.3056, 0.7653], ["O", "2i", 0.0683, 0.2746, 0.7983], ["O", "2i", 0.3229, 0.5236, 0.8055], ["O", "2i", 0.4672, 0.878, 0.3126]]}}, "notes_on_the_results": {"notes": ["The relaxed crystal is itself among the listed phases, one built by analogy with a form of Cs₄FeO₃.", "No moments survive from a start with parallel spins.", "The band gap is indirect, from a point near k = (0.39, 0.37, 0.33) to Γ. The least direct gap lies at Γ. Here k is in the reciprocal axes of the conventional cell."]}, "run_times": {"relaxation_and_ground_state": ["The learned potential PET-MAD, first guess at the structure, which DFT may not use (16 atoms): 16 s on 4 vCPUs (AMD EPYC).", "r²SCAN single point (16 atoms, 32 k-points, spin-polarised): 12 s on 4 vCPUs (AMD EPYC).", "r²SCAN single point (16 atoms, 144 k-points): 12 s on 16 vCPUs (Intel Xeon).", "r²SCAN relaxation (16 atoms, 32 k-points, 5 steps): 9 s on 16 vCPUs (Intel Xeon).", "r²SCAN single point with band energies (16 atoms, 32 k-points, bands at 155 k-points): 16 s on 16 vCPUs (Intel Xeon).", "r²SCAN single point with band energies (16 atoms, 32 k-points, bands at 22 k-points): 17 s on 4 vCPUs (Intel Xeon).", "Together these used 13 vCPU-minutes."]}}